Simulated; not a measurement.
{"formula": "BaIn2P2", "space_group": "P2_1/m", "property": "effective masses", "method": {"name": "r²SCAN+rVV10 without spin–orbit coupling or phonons, as the bare bands' conductivity masses, averaged over each edge's carriers at 300 K", "program": "The DFT code and BoltzTraP2 26.3.1", "known_error": "In our tests against HSE06 with spin–orbit coupling, r²SCAN's mean masses were 8% off for the electrons of 12 semiconductors and 13% off for the holes of nine, which were mostly too light."}, "notes": ["A carrier's mass is the harmonic mean over directions.", "The distance to the next band is the least at one k-point, among the states within 0.1 eV of the edge.", "Coordinates of k are in the reciprocal axes of the conventional cell."], "caution": "The crystal's structure or ground state is in some doubt; see the notes after the results.", "structure": {"cell": {"a": 10.015, "b": 4.187, "c": 13.033, "beta": 95.31}, "sites": [["Ba", "2e", 0.0525, 0.25, 0.344], ["Ba", "2e", 0.66, 0.25, 0.9106], ["In", "2e", 0.0525, 0.25, 0.9041], ["In", "2e", 0.2724, 0.25, 0.7828], ["In", "2e", 0.4541, 0.25, 0.3365], ["In", "2e", 0.6872, 0.25, 0.467], ["P", "2e", 0.1079, 0.25, 0.1053], ["P", "2e", 0.1755, 0.25, 0.5888], ["P", "2e", 0.5773, 0.25, 0.1629], ["P", "2e", 0.7036, 0.25, 0.6669]], "relaxed_in": "r²SCAN+rVV10", "starting_structure": "a measured one from the Crystallography Open Database"}, "values": {"electron_mass_mₑ": 0.28, "electron_masses_by_direction_mₑ": {"along b": 0.13, "along a": 0.31, "normal to the ab plane": 10}, "electron_density_of_states_mass_mₑ": 0.52, "effective_density_of_conduction_states_at_300_K_per_cm3": 9.3e+18, "conduction_bottom_at": "zone-boundary point k = (0.5, 0, −0.5)", "distance_to_the_next_conduction_band_eV": 0.28, "hole_mass_mₑ": 0.68, "hole_masses_by_direction_mₑ": {"at 17° from [10−1]": 0.47, "along b": 0.68, "at 2° from [101]": 1.3}, "hole_density_of_states_mass_mₑ": 0.94, "effective_density_of_valence_states_at_300_K_per_cm3": 2.3e+19, "valence_top_at": "near k = (0.41, 0, −0.51)", "distance_to_the_next_valence_band_eV": 0.05}, "ground_state": {"method": "r²SCAN+rVV10", "program": "dft", "energy_above_hull_meV_per_atom": 0, "magnetic_order": "none"}, "notes_on_the_results": {"notes": ["The remaining notes are on the crystal's structure and ground state.", "Learned potentials relaxed some other structures of this formula and put them higher, and DFT didn't calculate them, so one may still be lower.", "At its size, the gap in r²SCAN+rVV10 is typically 20 to 40% too narrow, by our tests, and can be under half the real one."]}, "run_times": {"this_property": ["r²SCAN+rVV10 single point with band energies, 7 runs (20 atoms, 48 k-points): from 12 s (bands at 1 k-point) to 50 s (bands at 320 k-points) on 16 vCPUs (AMD EPYC), summing to 3.6 min.", "BoltzTraP2, band interpolation and Boltzmann transport (20 atoms, 5 bands, 636 irreducible k-points): 22 s on 4 vCPUs (Intel Xeon).", "Together these used 59 vCPU-minutes."]}}